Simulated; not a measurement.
{"formula": "Cu7PSe6", "space_group": "P2_13", "property": "effective masses", "method": {"name": "r²SCAN without spin–orbit coupling or phonons, as the bare bands' conductivity masses, averaged over each edge's carriers at 300 K", "program": "The DFT code and BoltzTraP2 26.3.1"}, "notes": ["The distance to the next band is the least at one k-point, among the states within 0.1 eV of the edge.", "Spin–orbit coupling splits a degenerate valence top, and in our tests on nine cubic crystals made the holes' density-of-states mass 1.8 times lighter.", "The remaining notes are on the crystal's structure and ground state.", "r²SCAN puts Cu's and Ag's filled d levels too high, so such a compound's gap is typically 0.6 to 1.1 eV too narrow, and can close."], "caution": "Some of these results are doubtful; see the notes after them.", "structure": {"cell": {"a": 10.069}, "sites": [["Cu", "4a", 0.1, 0.1, 0.1], ["Cu", "12b", 0.0237, 0.3532, 0.3214], ["Cu", "12b", 0.03, 0.774, 0.7493], ["P", "4a", 0.4932, 0.4932, 0.4932], ["Se", "4a", 0.2326, 0.2326, 0.2326], ["Se", "4a", 0.6215, 0.6215, 0.6215], ["Se", "4a", 0.9708, 0.9708, 0.9708], ["Se", "12b", 0.1191, 0.1223, 0.6444]], "relaxed_in": "r²SCAN", "starting_structure": "a calculated one from the Open Quantum Materials Database"}, "values": {"electron_mass_mₑ": 0.45, "electron_density_of_states_mass_mₑ": 0.41, "effective_density_of_conduction_states_at_300_K_per_cm3": 6.7e+18, "conduction_bottom_at": "Γ", "distance_to_the_next_conduction_band_eV": 0.86, "hole_mass_mₑ": 2.3, "hole_density_of_states_mass_mₑ": 4.2, "effective_density_of_valence_states_at_300_K_per_cm3": 2.2e+20, "valence_top_at": "Γ", "distance_to_the_next_valence_band_eV": 0.0}, "ground_state": {"method": "r²SCAN", "program": "dft", "energy_above_hull_meV_per_atom": 79, "magnetic_order": "none"}, "notes_on_the_results": {"notes": ["Three bands meet at the valence top, to within 5 meV.", "The gap of these bands, 0.34 eV, is well under HSE06's with spin–orbit coupling, 0.91, so their edges may be other states than the real ones, or have other shapes.", "The remaining notes are on the crystal's structure and ground state.", "Another structure of this formula, a measured one (COD 2102192) in space group Pna2_1, lies 13 meV per atom below the crystal."], "on_the_method": {"known_error": "These bands' gap is far from HSE06's, which our tests don't cover, and a light band's mass can then be off by a factor of two or more."}}, "run_times": {"this_property": ["r²SCAN single point with band energies, 9 runs (56 atoms, 3×3×3 k-mesh): from 22 s (bands at 1 k-point) to 12 min (bands at 139 k-points) on 16 vCPUs (Intel Xeon), summing to 59 min.", "BoltzTraP2, band interpolation and Boltzmann transport (56 atoms, 13 bands, 191 irreducible k-points): 3 s on 4 vCPUs (AMD EPYC).", "Together these used 16 vCPU-hours."]}}